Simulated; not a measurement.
{"formula": "NaFeBr3", "space_group": "Ama2", "property": "relaxed structure and formation energy", "method": {"name": "r²SCAN+U+rVV10 (U = 2.5 eV on Fe)", "program": "dft", "known_error": "On oxides and halides with a U in our tests, it missed measured formation enthalpies by 0.03 eV per atom and volumes by 2% on average. Its competing phases and elements may have used any of our builds. Put on one zero, their energies agreed within 0.13 meV per atom in nine of ten, but about one magnetic run in fifty ended in another state."}, "notes": ["The hull is built from a list of measured and predicted phases of these elements, in the same method. Most of those were relaxed by a learned potential and then loosely by DFT, which in a few left the potential's cell as it was.", "The energies of the metals with a U, and of O₂, F₂ and Cl₂, each have a shift that is fitted to measured formation enthalpies.", "A label such as Br1 counts that element's sites, in the structure's order.", "The formation energy is relative to bcc Na, Fe's fitted energy and solid Br₂.", "Our list of phases has no other structure of this formula, so none was compared.", "Its gap is called direct or indirect in the zone of the magnetic cell, which is twice as large as the crystal's primitive cell and folds its bands.", "In our tests on five chlorides and bromides, the gap in r²SCAN with a U was up to 1.5 eV too narrow.", "r²SCAN+U+rVV10 can choose the wrong magnetic order, or give one to a crystal that really has none."], "caution": "Some of these results are doubtful; see the notes after them.", "values": {"formation_energy_eV_per_atom": -1.154, "energy_above_hull_meV_per_atom": 69, "band_gap_eV": 2.92, "gap_is_direct": true, "least_direct_gap_eV": 2.92, "density_g_per_cm3": 3.51, "volume_Å3_per_atom": 30.13, "magnetic_order": "antiferromagnetic", "kind_of_order_is_decided_in_this_method": true, "net_moment_μB_per_formula_unit": 0.0, "dimensions_of_bonding": 2, "is_polar": true, "nearest_neighbours_Å": {"Fe–Br": 2.41, "Na–Br": 2.87}, "neighbours": {"Na": "6 Br at 2.87 to 2.97 Å [NaBr₆ octahedron, angles 81 to 98°]", "Fe": "4 Br (1 at 2.41, 1 at 2.47 and 2 at 2.52 Å) [FeBr₄ tetrahedron, angles 100 to 133°]", "Br1": "2 Fe at 2.52 Å (110° apart) and 1 Na at 2.96 Å", "Br2": "1 Fe at 2.47 Å and 3 Na (1 at 2.87 and 2 at 2.97 Å)", "Br3": "1 Fe at 2.41 Å and 2 Na at 2.88 Å"}, "shortest_distances_of_other_pairs_Å": {"Na–Fe": 3.83}, "lowest_mixture_of_other_formulas": [{"formula": "FeBr2", "space_group": "P-3m1", "share_of_atoms": 0.6, "formation_energy_eV_per_atom": -0.838, "structure_is_from": "the Materials Project"}, {"formula": "NaBr", "space_group": "Fm-3m", "share_of_atoms": 0.4, "formation_energy_eV_per_atom": -1.8, "structure_is_from": "the Materials Project"}], "energy_above_that_mixture_meV_per_atom": 69}, "structure": {"cell": {"a": 4.141, "b": 21.344, "c": 6.817}, "sites": [["Na", "4b", 0.25, 0.1673, 0], ["Fe", "4b", 0.25, 0.3772, 0.0493], ["Br", "4b", 0.25, 0.0715, 0.686], ["Br", "4b", 0.25, 0.2783, 0.2387], ["Br", "4b", 0.25, 0.4003, 0.7035]], "relaxed_in": "r²SCAN+U+rVV10 (U = 2.5 eV on Fe)", "before_relaxation": {"source": "a calculated one from the Alexandria database", "space_group": "Ama2", "cell": {"a": 4.134, "b": 23.378, "c": 6.948}, "sites": [["Na", "4b", 0.25, 0.1744, 0], ["Fe", "4b", 0.25, 0.3779, 0.0578], ["Br", "4b", 0.25, 0.0759, 0.6851], ["Br", "4b", 0.25, 0.2848, 0.2198], ["Br", "4b", 0.25, 0.3872, 0.7141]]}}, "notes_on_the_results": {"notes": ["DFT reaches this structure both by itself and after a learned potential has taken the relaxation's first steps. No distortion of lower symmetry was looked for, except any that an order of spins or orbitals brings, so the crystal may be unstable against one.", "Through its 6 Br, Na shares edges with 2 Na and 2 Fe, and corners with 4 Na (Na–Br–Na 131°) and 3 Fe. Through its 4 Br, Fe shares edges with 2 Na, and corners with 3 Na and 2 Fe (Fe–Br–Fe 110°).", "The strongest bonds, judged by their lengths, form layers, and the shortest contact between those is Br–Br at 3.69 Å.", "Occupations of the d shells' natural orbitals, out of 1 for each spin, with U = 2.5 eV on Fe: Fe, majority 1.00 × 5 and minority 0.99, 0.14, 0.07, 0.06, 0.05.", "The electrons with a U may settle in several states, and this is the lowest that a search found in this cell."]}, "run_times": {"relaxation_and_ground_state": ["The learned potential PET-OMat, first guess at the structure, which DFT may not use (10 atoms): 16 s on 4 vCPUs (AMD EPYC).", "r²SCAN+U+rVV10 single point, 12 runs: from 11 s (10 atoms, 36 k-points, light settings) to 76 s (10 atoms, 36 k-points, spin-polarised) on 4 vCPUs (Intel Xeon), summing to 7.5 min.", "r²SCAN+U+rVV10 single point, 12 runs (spin-polarised, light settings): from 9 s (20 atoms, 15 k-points) to 43 s (20 atoms, 48 k-points) on 16 vCPUs, summing to 3.7 min.", "r²SCAN+U+rVV10 search for the lowest filling of the orbitals, 3 runs (spin-polarised, light settings): from 96 s (10 atoms, 12 k-points) to 4.7 min (20 atoms, 6 k-points) on 4 vCPUs (Intel Xeon), summing to 10 min.", "r²SCAN+U+rVV10 relaxation, 6 runs (spin-polarised): from 12 s (10 atoms, 36 k-points, 2 steps) to 88 s (20 atoms, 72 k-points, 6 steps) on 16 vCPUs, summing to 3.7 min.", "r²SCAN+U+rVV10 relaxation (10 atoms, 18 k-points, spin-polarised, 6 steps): 67 s on 4 vCPUs (Intel Xeon).", "r²SCAN+U+rVV10 single point with band energies, 2 runs (20 atoms, 72 k-points, spin-polarised): 27 s (bands at 6 k-points) and 84 s (bands at 51 k-points) on 16 vCPUs (Intel Xeon).", "Together these used 3.8 vCPU-hours."]}}